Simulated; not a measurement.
{"formula": "Rh2IrAl8", "space_group": "Cm", "property": "orbital make-up of the electronic states", "method": {"name": "r²SCAN, with Löwdin's projections of the states", "program": "our DFT code", "known_error": "In our tests on 61 crystals, our DFT code and VASP agreed within 0.05 eV on a centre and 1 point on a share nine times in ten, but another choice of orbitals often changes a share by 10 to 60% of itself, and typically moves a centre by 0.1 eV, or by 0.3 for an early metal's d and 0.7 for a metal's p."}, "notes": ["Our DFT code projects the states on free atoms' orbitals, made orthogonal by Löwdin's method, and our own script averages over energy, so counts and shares are approximate.", "A shell's centre is the mean energy of the middle 80% of its filled states, over all its element's atoms, and its marks are the means around their 10% and 90% points. Its count includes its share of the bonds, so a formally empty shell has one too.", "Energies are from the Fermi level, and states are counted down to −12 eV, or −17 for Al 3p. A shell may have gaps between its marks, so its centre is a mean and needn't be a level. Weight in a distant band can pull a mark far out, and the centre too.", "Densities of states are of both spins, and are converged to about 5%, except beside narrow peaks and in dips. Those at the Fermi level are averaged over about 0.1 eV, so beside a steep edge they take in its tail.", "The rest of the states lies in shells that aren't named, such as most elements' outer s, or in no orbital, as between the atoms. Most metals' empty p shells aren't projected on, so their neighbours' counts and shares take in part of that weight.", "These states are calculated without spin–orbit coupling, which would split Ir 5d."], "values": {"filled_shells": {"Rh 4d": {"electrons_per_atom": 8.5, "centre_eV": -3.37, "lower_mark_eV": -5.4, "upper_mark_eV": -1.6}, "Ir 5d": {"electrons_per_atom": 8.2, "centre_eV": -3.59, "lower_mark_eV": -5.9, "upper_mark_eV": -1.5}, "Al 3p": {"electrons_per_atom": 2.1, "centre_eV": -4.27, "lower_mark_eV": -8.4, "upper_mark_eV": -0.9}}, "states_at_the_fermi_level_per_eV_per_atom": 0.3, "mean_states_per_eV_per_atom_in_ranges_from_the_fermi_level": {"−1.5 to 0 eV": 0.33, "−0.3 to 0 eV": 0.33, "0 to 0.3 eV": 0.28, "0 to 1.5 eV": 0.25}, "shares_at_the_fermi_level_percent": {"Al 3p": 51, "Rh 4d": 22, "Ir 5d": 13, "the rest": 14}, "states_at_the_fermi_level_per_eV_per_atom_of_its_element": {"Rh 4d": 0.36, "Ir 5d": 0.43, "Al 3p": 0.21}}, "structure": {"cell": {"a": 16.806, "b": 4.193, "c": 5.028, "beta": 106.49}, "sites": [["Rh", "2a", 0, 0, 0], ["Rh", "2a", 0.3101, 0, 0.2124], ["Ir", "2a", 0.6207, 0, 0.4374], ["Al", "2a", 0.0474, 0, 0.5498], ["Al", "2a", 0.1589, 0, 0.1864], ["Al", "2a", 0.2205, 0, 0.7289], ["Al", "2a", 0.3954, 0, 0.7049], ["Al", "2a", 0.4613, 0, 0.2489], ["Al", "2a", 0.5714, 0, 0.8876], ["Al", "2a", 0.7716, 0, 0.4224], ["Al", "2a", 0.8491, 0, 0.0096]], "relaxed_in": "r²SCAN", "starting_structure": "a calculated one from the Alexandria database"}, "ground_state": {"method": "r²SCAN", "program": "our DFT code", "energy_above_hull_meV_per_atom": 115, "magnetic_order": "none"}, "notes_on_the_results": {"notes": ["Within 1.5 eV of the Fermi level the density of states, per eV and atom and averaged over about 0.1 eV, is highest (0.47) at −0.55 eV. Within 1.5 eV of the Fermi level it is lowest (0.17) at +1.40 eV."]}, "run_times": {"this_property": ["Our DFT code, r²SCAN single point with density of states (11 atoms, 648 k-points, 3,584-point k-mesh for the density of states): 51 s on 16 vCPUs (AMD EPYC)."]}}